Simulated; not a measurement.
{"formula": "SrGeRuO6", "space_group": "P-31c", "property": "dielectric response", "method": {"name": "r²SCAN finite displacements for the vibrations and the Born charges, by forces and Berry phases, and HSE06 perturbation theory for the electronic permittivity, at 0 K, in its magnetic order and averaged over that order's domains", "program": "dft", "known_error": "In our tests of this method on magnetic insulators in which HSE06 gave a value, most of them with a U, the electronic permittivity was typically 5% from the measured one (12 crystals, whose mean errors reached 10%), and the static one typically 7% (15, many measured at room temperature, whose mean errors reached 21%), but no tested crystal had a moment on a 4d or 5d metal."}, "notes": ["Perturbation theory here doesn't take r²SCAN with spin, so the electronic permittivity is HSE06's, on the same structure.", "The indices and the reflectance, at normal incidence, hold well below the gap and above the vibrations, and the polarisability is by Clausius and Mossotti's relation. A single permittivity is a mean over directions, and the single index and the reflectance follow from the mean electronic permittivity. The principal indices are listed lowest first, and the birefringence is their spread.", "Tensors have x along a and y in the plane of a and b, and a Born tensor is that of the atom at its site's listed position, with a row for each direction of the field.", "The listed frequencies are harmonic, at Γ and transverse, with each degenerate set given once. Stability away from Γ wasn't calculated.", "The remaining notes are on the crystal's structure and ground state.", "r²SCAN can choose the wrong magnetic order, or give one to a crystal that really has none."], "caution": "Some of these results are doubtful; see the notes after them.", "structure": {"cell": {"a": 5.073, "c": 10.736}, "sites": [["Sr", "2b", 0, 0, 0], ["Ge", "2c", "1/3", "2/3", 0.25], ["Ru", "2d", "2/3", "1/3", 0.25], ["O", "12i", 0.0026, 0.3878, 0.1505]], "relaxed_in": "r²SCAN", "starting_structure": "a calculated one from the Alexandria database"}, "values": {"static_permittivity": 15.3, "electronic_permittivity": 4.84, "ionic_permittivity": 10.5, "refractive_index": 2.2, "principal_refractive_indices": [1.85, 2.355, 2.355], "birefringence": 0.505, "reflectance_below_the_gap": 0.141, "electronic_polarisability_Å3_per_formula_unit": 16.0, "static_permittivity_tensor": [[18.6, 0, 0], [0, 18.6, 0], [0, 0, 8.93]], "electronic_permittivity_tensor": [[5.54, 0, 0], [0, 5.54, 0], [0, 0, 3.42]], "born_charges_e": [{"site": "Sr", "mean": 2.85, "tensor": [[2.47, -0.38, 0], [0.38, 2.47, 0], [0, 0, 3.59]]}, {"site": "Ge", "mean": 4.12, "tensor": [[5.7, 0, 0], [0, 5.7, 0], [0, 0, 0.96]]}, {"site": "Ru", "mean": 5.19, "tensor": [[5.99, 0, 0], [0, 5.99, 0], [0, 0, 3.57]]}, {"site": "O", "mean": -2.03, "tensor": [[-3.2, -0.52, 0.84], [-0.53, -1.53, 0.07], [0.63, -0.2, -1.35]]}], "infrared_active_frequencies_cm-1": [102, 120, 134, 152, 202, 257, 286, 315, 459, 483, 538, 550, 646, 658], "permittivity_that_each_adds": [0.27, 2.11, 1.41, 0.01, 0.12, 0.08, 3.47, 0.32, 0.02, 1.9, 0.1, 0.4, 0.23, 0.06], "other_optical_frequencies_cm-1": [66, 102, 152, 182, 218, 262, 273, 288, 292, 315, 461, 500, 549, 557, 654, 654, 666, 716, 716, 719], "highest_polar_longitudinal_frequency_cm-1": 720}, "ground_state": {"method": "r²SCAN", "program": "dft", "energy_above_hull_meV_per_atom": 52, "magnetic_order": "antiferromagnetic"}, "notes_on_the_results": {"notes": ["Of the 10.5 that the ions add to the mean permittivity, 3.47 comes from the vibration at 286 cm⁻¹ (kinetic energy 78% O, 11% Ge and 10% Ru), 2.11 from that at 120 cm⁻¹ (75% Sr and 11% O) and 1.90 from that at 483 cm⁻¹ (89% O). The lowest vibration that adds 0.1 or more is at 102 cm⁻¹ (99% Sr), and adds 0.27. The polar vibrations' mean frequency, weighted by what each adds and taken over inverse squares, is 183 cm⁻¹.", "The lowest optical vibration's kinetic energy is 37% Ru, 35% O and 27% Ge, and the highest one's 100% O.", "Where the gap without exact exchange is narrow or closed, as it is here, HSE06's electronic permittivity can be far off.", "The structure's symmetry forbids piezoelectricity.", "For comparison, the crystal was relaxed again and calculated wholly in PBEsol, with a U of 3.5 eV on Ru. Its volume there is 0.6% smaller. Its gap on the k-mesh is then 0.53 eV. That gives a mean electronic permittivity of 7.30 and a static one of 19.1, with the lowest vibration at 66 cm⁻¹. That relaxation, and any run in PBEsol with phonons or Berry phases, count in this record's times, but not in its values.", "The remaining notes are on the crystal's structure and ground state.", "A distortion to a lower symmetry strains the crystal by up to 2.6% and shifts atoms by up to 0.09 Å, which is averaged out in the structure that is given.", "Without a U, the gap in r²SCAN of a compound with moments on an open d shell can be several times too narrow.", "The ground state leaves out spin–orbit coupling, which is strong on Ru, and can change or remove the moments, and with them the order and any gap."]}, "run_times": {"this_property": ["r²SCAN finite-difference Γ-point phonons with their ground state (36 atoms, 96 k-points, spin-polarised): 58 min on 16 vCPUs (Intel Xeon).", "r²SCAN single point with Berry-phase polarisation, 55 runs (36 atoms, 160 k-points, spin-polarised): 94 s to 11 min each on 16 vCPUs, summing to 3.2 h.", "HSE06 single point (36 atoms, 20 k-points, spin-polarised): 66 s on 16 vCPUs (Intel Xeon).", "HSE06 DFPT permittivity and Born charges with their ground state (36 atoms, 20 k-points, further k-points of its own for the field's response, spin-polarised): 14 min on 32 vCPUs (AMD EPYC).", "PBEsol+U single point, 4 runs (36 atoms, spin-polarised): from 16 s (24 k-points) to 81 s (128 k-points) on 16 vCPUs (Intel Xeon), summing to 3.2 min.", "PBEsol+U search for the lowest filling of the orbitals (36 atoms, 8 k-points, spin-polarised, light settings): 4.1 min on 4 vCPUs (Intel Xeon).", "PBEsol+U relaxation (36 atoms, 48 k-points, spin-polarised, 9 steps): 52 s on 16 vCPUs (Intel Xeon).", "PBEsol+U single point with band energies, 3 runs (36 atoms, 96 k-points, spin-polarised): from 68 s (bands at 15 k-points) to 3.1 min (bands at 165 k-points) on 16 vCPUs (Intel Xeon), summing to 5.5 min.", "PBEsol+U DFPT Γ-point phonons, permittivity and Born charges with their ground state (36 atoms, 96 k-points, further k-points of its own for the field's response, spin-polarised): 35 min on 16 vCPUs (Intel Xeon).", "Together these used 87 vCPU-hours."]}}